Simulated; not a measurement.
{"stack_from_the_bottom_up": "Mo(110) | one sheet of h-BN | Mo(110)", "subject": "The electrical resistance and the adhesion of a thin crystalline layer between two conductors, as at the floor of a via in a chip's wiring.", "series": ["Conductors on both sides of one sheet of h-BN (what changes is the conductor, and with it the match of the lattices)", "Liners between two crystals of Mo(110) (what changes is the liner, which is one sheet, a film of about 1 nm, or a few such films)"], "method": {"structure": "Plane-wave PAW r²SCAN+rVV10 in our DFT code, at 0 K, with a smooth cutoff centred on 510 eV and no spin–orbit coupling. The slab has 88 atoms and 49 Å², with vacuum beyond it and a dipole correction. Its crystals share one plane lattice, at which each bulk was relaxed along the normal. Each lead's outer planes keep that bulk's spacing, and the upper ones move as one block. The rest was relaxed with 16 k-points in the plane and 0.2 eV of Gaussian smearing, without spin.", "search": "The learned potentials PET-MAD-XS and PET-MAD proposed forms, in 360 relaxations and short anneals. Those varied each crystal's translation and twin, and the number of each lead's atoms at its face (by whole formula units), which come from or go to its bulk. 2 of 2 independent searches ended within 0.01 J/m² of PET-MAD's lowest. r²SCAN+rVV10 relaxed 2 forms, and the lowest that kept both leads' crystals whole is given, whose start PET-MAD had put 0.01 J/m² over its own. The faces, their terminations and orientation, and the repeat were chosen, and not searched. The interfaces were kept sharp, so mixing and reaction weren't tried.", "resistance": "Landauer transmission at zero bias between two semi-infinite perfect crystals, from plane-wave PAW DFT in our DFT code, in r²SCAN, PBEsol and LAK (the meta-GGA of Lebeda, Aschebrock and Kümmel), all on one structure. The junction's potential comes from a slab of 158 atoms, with about 15 Å or more of each crystal, k-points that span 38 Å or more, a Gaussian smearing of 0.1 eV and no search for lower electronic states. Each crystal's potential comes from a bulk run of its own. The plane waves fade out smoothly around 510 eV in r²SCAN, 480 eV in PBEsol and 570 eV in LAK. The conductance per area, G, is averaged over the electrons' energies at 300 K, with the atoms at rest, and is summed over 112 inequivalent k-points in r²SCAN, on a fixed mesh of 22×10. With G₁ and G₂ the perfect crystals' ballistic conductances, the specific resistance is 1/G − (1/G₁ + 1/G₂)/2, a formula that takes the arriving electrons' directions to be randomised. 1 fΩ m² is 10⁻¹⁵ Ω m².", "adhesion": "The work of adhesion parts two materials. A bare lead is left with a perfect, pure face, for which any atoms come from or go to its bulk, and a film stays on its other side. Each half keeps the stack's plane lattice, and was shaken and relaxed by r²SCAN+rVV10, with no search for reconstructions. The energies are single points with 36 k-points and 0.15 eV of smearing, extrapolated to none, each with a search for lower electronic states, which tries other magnetic orders in r²SCAN+rVV10 only. rev-vdW-DF2 and vdW-DF-cx use r²SCAN+rVV10's structures, scaled evenly to their own mean volume of the two leads."}, "checks_and_errors": {"resistance": "This method missed its lab check. On sharp joins of 27 pairs of elemental metals, the main method differed from the resistances measured in cold, mostly sputtered multilayers by a factor of 1.8 on average, with 16 too high, and several off by over threefold. A magnet counted by a quarter of the sum of its two spins' resistances. Without the 4 pairs that mix most in those samples the mean factor was 1.6. Where two pairs' measurements differ by over 75%, it ordered them rightly 83% of the time. Through a layer of h-BN it was many orders of magnitude under the one measurement, whose transferred sheet may not have been in clean contact. We found no usable measurement for a conducting liner, a residue or a compound's join. As a second code, SIESTA with TBtrans repeated 88 of our smaller junctions in PBEsol, on the same structures and by the same formula. Of those, 53 had a liner or residue, and 81 were drawn at random. It gave no result on 2 more. It hadn't finished 2 more. Our DFT code's whole resistance differed from SIESTA's by a median 1.9%, and by at most 17%.", "adhesion": "Works of adhesion missed our lab check, on 12 similar pairs, nearly all with Cu. Clean cells at 0 K differed from the measurements, most of which were made hot, by 99% of their size on average (10 too high).", "our_tests_of_these_stacks": "In 12 stacks, longer leads with refined k-points moved the resistance by under 4%, but by 9% through graphene. In eight, denser k-points moved the work by under 1%. Relaxing 4 Å more of each lead moved the work by up to 3%, and the resistance by up to 4% in six joins and by 5, 9 and 21% through three crystalline films. In 11 such stacks drawn at random, a search of twice the effort from another seed found a form over 0.01 J/m² lower once, by 0.08 J/m². The match matters more: Mo(001) | TiN(001) | Mo(001) had about three times the resistance and twice the adhesion with Mo[100] along TiN[110], atom for atom, as with their cube axes aligned, at 8:9 cells.", "limits": "The film has no vacancies or grain boundaries, and its atoms are at rest, so it lacks a real film's own resistivity, and its resistance needn't rise with its thickness. A real liner is often amorphous, off its formula or oxidised. A small repeat has no widely spaced misfit dislocations, and fixes the crystals' orientation and strain."}, "layers_in_r²SCAN+rVV10": {"lower Mo": {"crystal": "bcc", "surface_cells": 7, "principal_strains_in_the_plane_percent": [1.1, -1.3], "strain_along_the_normal_percent": 0.3}, "h-BN": {"crystal": "h-BN", "surface_cells": 9, "principal_strains_in_the_plane_percent": [1.3, -1.1], "height_from_its_lowest_atom_to_its_highest_A": 1.4, "mean_and_largest_distance_of_an_atom_from_its_crystal's_site_A": [0.48, 0.73], "least_angle_between_its_closest_rows_(zigzag_in_the_sheet)_and_those_of_the_crystal_below_deg": 6}, "upper Mo": {"crystal": "bcc", "surface_cells": 7, "principal_strains_in_the_plane_percent": [1.1, -1.3], "strain_along_the_normal_percent": 0.3, "least_angle_between_its_closest_rows_(zigzag_in_the_sheet)_and_those_of_the_crystal_below_deg": 6}, "atoms_added_to_the_lower_and_the_upper_lead's_perfect_face": [0, 0]}, "resistance": {"by_method": {"r²SCAN": {"specific_resistance_fOhm_m2": 5.2, "conductance_per_fOhm_m2": 0.1651, "perfect_crystal's_ballistic_conductance_per_fOhm_m2": 1.17, "percent_of_channels_reflected": 85.8, "change_in_the_resistance_on_every_other_k_point_percent": -1.8}, "PBEsol": {"specific_resistance_fOhm_m2": 4.31, "conductance_per_fOhm_m2": 0.1948, "perfect_crystal's_ballistic_conductance_per_fOhm_m2": 1.21, "percent_of_channels_reflected": 83.9, "change_in_the_resistance_on_every_other_k_point_percent": 0.7}, "LAK": {"specific_resistance_fOhm_m2": 5.88, "conductance_per_fOhm_m2": 0.1477, "perfect_crystal's_ballistic_conductance_per_fOhm_m2": 1.12, "percent_of_channels_reflected": 86.9, "change_in_the_resistance_on_every_other_k_point_percent": -1.5}}, "range_across_methods_as_percent_of_their_mean": 30.7, "what_it_adds_to_a_via_of_10_by_10_nm_in_r²SCAN_ohm": 52.0}, "adhesion": {"lower Mo | h-BN": {"work_of_adhesion_J_m2": {"r²SCAN+rVV10": 1.35, "rev-vdW-DF2": 1.21, "vdW-DF-cx": 1.38}, "work_functions_of_the_parted_faces_in_r²SCAN+rVV10_eV": {"lower half": 4.68, "upper half": 3.66}}, "h-BN | upper Mo": {"work_of_adhesion_J_m2": {"r²SCAN+rVV10": 1.35, "rev-vdW-DF2": 1.21, "vdW-DF-cx": 1.38}, "work_functions_of_the_parted_faces_in_r²SCAN+rVV10_eV": {"lower half": 3.66, "upper half": 4.68}}}, "with_copper_for_comparison": {"Cu(111) | one sheet of h-BN | Cu(111)": {"specific_resistance_fOhm_m2": {"r²SCAN": 11.7, "PBEsol": 9.24, "LAK": 14.3}, "work_of_adhesion_J_m2": {"r²SCAN+rVV10": 0.59, "rev-vdW-DF2": 0.46, "vdW-DF-cx": 0.57}}}, "bonds_and_charges_in_r²SCAN+rVV10": {"lower Mo | h-BN": {"spacing_of_the_two_first_layers_A": 2.73, "their_ranges_of_heights_A": [0.09, 1.4], "pairs_of_the_two_materials": {"Mo-B": {"shortest_A": 2.5, "within_2.75_A": {"per_nm2": 20.5, "mean_A": 2.64}}, "Mo-N": {"shortest_A": 2.19, "within_2.59_A": {"per_nm2": 8.2, "mean_A": 2.26}}}, "atoms_at_the_interface": {"lower Mo": {"Mo": {"atoms": 7, "mean_bader_charge_e": 0.12}}, "h-BN": {"B": {"atoms": 9, "mean_bader_charge_e": 2.06}, "N": {"atoms": 9, "mean_bader_charge_e": -2.31}}}}, "h-BN | upper Mo": {"spacing_of_the_two_first_layers_A": 2.63, "their_ranges_of_heights_A": [1.4, 0.15], "pairs_of_the_two_materials": {"B-Mo": {"shortest_A": 2.5, "within_2.75_A": {"per_nm2": 18.4, "mean_A": 2.6}}, "N-Mo": {"shortest_A": 2.19, "within_2.59_A": {"per_nm2": 10.2, "mean_A": 2.29}}}, "atoms_at_the_interface": {"h-BN": {"B": {"atoms": 9, "mean_bader_charge_e": 2.06}, "N": {"atoms": 9, "mean_bader_charge_e": -2.31}}, "upper Mo": {"Mo": {"atoms": 7, "mean_bader_charge_e": 0.14}}}}, "the leads' deeper relaxed planes": {"lower Mo": {"Mo": {"atoms": 14, "mean_bader_charge_e": 0.02}}, "upper Mo": {"Mo": {"atoms": 14, "mean_bader_charge_e": 0.01}}}, "net_bader_charge_e_per_nm2": {"lower Mo": 2.1, "h-BN": -4.5, "upper Mo": 2.3}}, "notes": ["The h-BN is buckled or distorted, with its atoms 0.5 Å from its crystal's sites on average, and up to 0.7 Å."], "structure": {"about": "The relaxed slab. Its first 14 atoms and its next 14 are perfect crystal, which the lower and the upper lead continue.", "cell_A": [[4.3884, 0.0, 0.0], [-2.1942, 11.1276, 0.0], [0.0, 0.0, 37.0]], "atoms_A": [["Mo", 2.194, 4.769, 8.729], ["Mo", 0.0, 3.179, 8.729], ["Mo", 2.194, 1.59, 8.729], ["Mo", 0.0, 0.0, 8.729], ["Mo", 0.0, 9.538, 8.729], ["Mo", 2.194, 7.948, 8.729], ["Mo", 0.0, 6.359, 8.729], ["Mo", 2.194, 3.179, 6.5], ["Mo", 0.0, 1.59, 6.5], ["Mo", 2.194, 0.0, 6.5], ["Mo", 2.194, 9.538, 6.5], ["Mo", 0.0, 7.948, 6.5], ["Mo", 2.194, 6.359, 6.5], ["Mo", 0.0, 4.769, 6.5], ["Mo", 2.196, 9.538, 27.369], ["Mo", 2.196, 0.0, 27.369], ["Mo", 0.001, 1.589, 27.369], ["Mo", 2.196, 3.179, 27.369], ["Mo", 0.001, 4.769, 27.369], ["Mo", 2.196, 6.358, 27.369], ["Mo", 0.001, 7.948, 27.369], ["Mo", 2.196, 7.948, 29.598], ["Mo", 0.001, 9.538, 29.598], ["Mo", 0.001, 0.0, 29.598], ["Mo", 2.196, 1.589, 29.598], ["Mo", 0.001, 3.179, 29.598], ["Mo", 2.196, 4.769, 29.598], ["Mo", 0.001, 6.358, 29.598], ["Mo", 2.174, 9.532, 15.331], ["Mo", -0.029, 7.965, 15.416], ["Mo", 2.18, 6.37, 15.351], ["Mo", -0.003, 4.769, 15.337], ["Mo", 2.181, 3.168, 15.35], ["Mo", -0.027, 1.573, 15.415], ["Mo", 2.173, 0.005, 15.33], ["Mo", 2.192, 7.917, 13.197], ["Mo", -0.008, 6.342, 13.202], ["Mo", 2.185, 4.769, 13.221], ["Mo", -0.008, 3.195, 13.201], ["Mo", 2.192, 1.621, 13.196], ["Mo", 0.001, 0.013, 13.167], ["Mo", 0.001, 9.524, 13.167], ["Mo", 2.194, 6.358, 10.96], ["Mo", -0.001, 4.769, 10.967], ["Mo", 2.193, 3.18, 10.96], ["Mo", -0.001, 1.593, 10.958], ["Mo", 2.196, 0.0, 10.951], ["Mo", 2.195, 9.538, 10.951], ["Mo", -0.001, 7.945, 10.958], ["B", 2.915, 3.473, 18.697], ["B", 0.725, 4.768, 18.765], ["B", 2.915, 6.063, 18.699], ["B", 0.725, 7.308, 18.336], ["B", -1.471, 8.419, 17.666], ["B", 0.723, 9.681, 17.367], ["B", -1.471, 10.983, 17.365], ["B", 2.918, 1.117, 17.666], ["B", 0.725, 2.229, 18.335], ["N", -0.001, 3.488, 18.557], ["N", 2.193, 4.769, 18.617], ["N", -0.001, 6.049, 18.558], ["N", 2.193, 7.31, 18.326], ["N", 0.001, 8.423, 17.696], ["N", 2.195, 9.694, 17.514], ["N", 0.001, 10.971, 17.514], ["N", 0.001, 1.114, 17.693], ["N", 2.193, 2.228, 18.323], ["Mo", -0.021, 3.195, 20.754], ["Mo", 2.169, 4.768, 20.808], ["Mo", -0.02, 6.342, 20.755], ["Mo", 2.164, 7.904, 20.655], ["Mo", -0.012, 9.53, 20.739], ["Mo", 4.378, 0.006, 20.738], ["Mo", 2.163, 1.634, 20.653], ["Mo", -0.004, 1.556, 22.883], ["Mo", 2.195, 3.149, 22.928], ["Mo", 0.0, 4.768, 22.96], ["Mo", 2.195, 6.387, 22.929], ["Mo", -0.004, 7.98, 22.884], ["Mo", 2.185, 9.55, 22.875], ["Mo", -0.008, 11.114, 22.875], ["Mo", 0.001, -0.003, 25.129], ["Mo", 2.194, 1.584, 25.135], ["Mo", 0.001, 3.173, 25.148], ["Mo", 2.197, 4.769, 25.155], ["Mo", 0.002, 6.364, 25.148], ["Mo", 2.194, 7.953, 25.135], ["Mo", 0.0, 9.541, 25.129]]}, "run_times": ["r²SCAN+rVV10 relaxation of a bulk crystal, in our DFT code (1 atoms): 8 s on 16 vCPUs (AMD EPYC).", "r²SCAN+rVV10 relaxation of a bulk crystal, in our DFT code (4 atoms): 12 s on 8 vCPUs (AMD EPYC).", "r²SCAN+rVV10 relaxation of the bulk crystals on their common plane lattice, in our DFT code (4 atoms): 60 s on 16 vCPUs (AMD EPYC).", "search for the stack's forms with the learned potentials PET-MAD-XS and PET-MAD, 2 runs (88 atoms): 434 to 887 s each on 16 vCPUs (AMD EPYC, Intel Xeon).", "r²SCAN+rVV10 relaxation of the stack, in our DFT code, 2 runs (88 atoms): 32 to 37 s each on one H200.", "r²SCAN+rVV10 single point, in our DFT code, 2 runs (53 to 88 atoms): 34 to 51 s each on one H200.", "r²SCAN+rVV10 relaxation of one of the parted halves, in our DFT code, 3 runs (35 to 53 atoms): 44 to 133 s each on 16 vCPUs (AMD EPYC, Intel Xeon).", "r²SCAN+rVV10 single point, in our DFT code, 3 runs (35 to 53 atoms): 597 to 1,154 s each on 16 vCPUs (AMD EPYC, Intel Xeon).", "rev-vdW-DF2 relaxation of a bulk crystal, in our DFT code (1 atoms): 8 s on 16 vCPUs (AMD EPYC).", "rev-vdW-DF2 single point, in our DFT code, 3 runs (35 to 53 atoms): 270 to 359 s each on 16 vCPUs (AMD EPYC).", "vdW-DF-cx relaxation of a bulk crystal, in our DFT code (1 atoms): 9 s on 16 vCPUs (AMD EPYC).", "vdW-DF-cx single point, in our DFT code, 3 runs (35 to 53 atoms): 297 to 342 s each on 16 vCPUs (AMD EPYC).", "rev-vdW-DF2 single point, in our DFT code, 2 runs (53 to 88 atoms): 22 to 27 s each on one H200.", "vdW-DF-cx single point, in our DFT code, 2 runs (53 to 88 atoms): 18 to 27 s each on one H200.", "r²SCAN+rVV10 relaxation of one of the parted halves, in our DFT code (53 atoms): 14 s on one H200.", "r²SCAN transmission in our DFT code (158 atoms): 83 s on one H200.", "PBEsol transmission in our DFT code (158 atoms): 63 s on one H200.", "LAK transmission in our DFT code (158 atoms): 93 s on one H200."]}